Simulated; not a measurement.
{"formula": "YZr5Al3", "space_group": "P6_3/mcm", "property": "Bader charges", "method": {"name": "r²SCAN, with Bader's analysis of the density", "program": "our DFT code", "known_error": "In our tests on over 100 crystals, our DFT code's and VASP's mean charges of an element differed by 0.01 e in the median, and by about 0.3 e at most, in perchlorates, where our DFT code's match a calculation with all the electrons."}, "notes": ["A Bader charge is not an oxidation state: in a salt it's usually smaller, and in an alloy it also counts how the atoms share the space.", "Our own script averages the atoms' charges, and gives any maximum of the density on a bond between two like atoms of a non-metal or metalloid to those atoms.", "Electrons between the atoms, as in an electride, count as an atom's unless the density has a maximum there."], "structure": {"cell": {"a": 8.576, "c": 6.025}, "sites": [["Y", "2b", 0, 0, 0], ["Zr", "4d", "1/3", "2/3", 0], ["Zr", "6g", 0.338, 0, 0.25], ["Al", "6g", 0.6632, 0, 0.25]], "relaxed_in": "r²SCAN", "starting_structure": "a calculated one from the Alexandria database"}, "values": {"mean_charges_e": {"Y": 1.09, "Zr": 0.62, "Al": -1.39}, "mean_basin_volumes_Å3": {"Y": 17.4, "Zr": 19.7, "Al": 25.3}}, "ground_state": {"method": "r²SCAN", "program": "our DFT code", "energy_above_hull_meV_per_atom": 69, "magnetic_order": "none"}, "run_times": {"this_property": ["Our DFT code, r²SCAN single point with Bader charges (18 atoms, 288 k-points): 50 s on 4 vCPUs (Intel Xeon)."]}}